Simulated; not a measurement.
{"formula": "MgMnRuGa", "space_group": "F-43m", "property": "magnetic ground state among collinear orders", "method": {"name": "r²SCAN", "program": "dft", "known_error": "On metals of V to Ni other than oxides and halides in our tests, it told rightly whether a magnet has a net moment or is an antiferromagnet in 82 of 96, made strong magnets' net moments 14% too large on average, and gave moments to 13 of 22 that have no magnetic order. Its competing phases and elements may have used any of our builds. Put on one zero, their energies agreed within 0.13 meV per atom in nine of ten, but about one magnetic run in fifty ended in another state."}, "notes": ["The moments are spins alone, and a site's is that within a sphere whose radius is about 0.4 of its atom's shortest bond.", "Plain r²SCAN's moments in the antiferromagnetic metals that we tested were about right where the measured ones are large, but 1 to 2 μB too high where those are about 2 μB or less. Plain r²SCAN also gives moments, small or large, to many metals that have no magnetic order."], "caution": "Some of these results are doubtful; see the notes after them.", "structure": {"cell": {"a": 6.138}, "sites": [["Mg", "4a", 0, 0, 0], ["Mn", "4c", 0.25, 0.25, 0.25], ["Ru", "4d", 0.75, 0.75, 0.75], ["Ga", "4b", 0.5, 0.5, 0.5]], "relaxed_in": "r²SCAN", "starting_structure": "a calculated one from the Open Quantum Materials Database"}, "values": {"magnetic_order": "antiferromagnetic", "kind_of_order_is_decided_in_this_method": true, "net_moment_μB_per_formula_unit": 0.0, "site_moments_μB": {"Mn": [3.71, -3.71], "Ru": [0.05, -0.05]}, "list_of_orders": [{"order": "the ground state's order (spins opposed in half of the Mn–Mn pairs at 4.33 Å and all at 6.13 Å)", "energy_meV_per_magnetic_atom": -67}, {"order": "parallel spins", "energy_meV_per_magnetic_atom": 0}, {"order": "spins opposed in 2/3 of the Mn–Mn pairs at 4.33 Å and 1/3 at 6.13 Å", "energy_meV_per_magnetic_atom": 145}, {"order": "spins opposed in 2/3 of the Mn–Mn pairs at 4.33 Å and none at 6.13 Å", "energy_meV_per_magnetic_atom": 232}]}, "ground_state": {"method": "r²SCAN", "program": "dft", "energy_above_hull_meV_per_atom": 40}, "notes_on_the_results": {"notes": ["By their coarse meshes of k-points, the list's energies can be several meV off.", "Spins are opposed in half of the Mn–Mn pairs at 4.34 Å and in all at 6.14 Å. The spins form alternating (111) layers, 3.5 Å apart.", "This is the lowest state found from four collinear starts. The list's distances and energies, per Mn, are from rougher runs with fewer k-points, on the structure relaxed from parallel spins. With the two compared states relaxed and with the full k-points, this state lies 73 meV per Mn below parallel spins.", "In its magnetic order, a distortion strains the crystal by up to 0.6%, which is averaged out in the structure that is given."]}}